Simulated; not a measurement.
{"molecule": "C5F12", "what": "The cross section and rate for the ionisation of perfluoropentane by electrons, with its polarisability, in the gas", "formula": "C5F12", "smiles": "FC(F)(F)C(F)(F)C(F)(F)C(F)(F)C(F)(F)F", "about": "Each species is calculated as one molecule in vacuum, in its lowest form found. Molecules are chosen to fill series, and some have never been made.", "series": ["The ions of straight perfluoroalkanes, in the gas"], "method": {"structure": "The lowest form found of the neutral, a singlet, from starts that the learned potential OrbMol-v2 proposed. It was relaxed in ωB97X-D3(BJ), in PySCF.", "cross_section": "The binary-encounter-Bethe (BEB) model of Kim and Rudd (Phys. Rev. A 50, 3954), a formula with no fitted constant, on the binding and kinetic energies of Hartree–Fock orbitals from PySCF 2.15.1. Those are in def2-TZVP. The level with the largest share (99%) of the orbital that ωB97X-D3(BJ)'s ion lacks is moved to ωB97M-V's vertical ionisation energy, as is any that lies above that, and the others keep Hartree–Fock's energies, which are often too deep. The rates depend strongly on those levels, so they're rougher than the peak. It's the total over all the ions that a collision gives, but leaves out excitation followed by autoionisation. Orbitals of like energies are listed together.", "on_G₀W₀'s_levels": "The same sum, on ωB97X-D3(BJ)'s orbitals in that basis, with their binding energies from PySCF's G₀W₀ (density-fitted, by analytic continuation), and with no level moved. Each estimates a band of the photoelectron spectrum, without spin–orbit coupling, though beyond about 20 eV a real band often breaks up into satellites. Levels that DFT puts deeper than 40 eV only keep DFT's energies, and are marked so. A level's make-up is Löwdin's, in the free atoms' orbitals.", "dipole_and_polarisability": "ωB97M-V without its VV10 term, in PySCF, with all electrons in x2c-TZVPPall and diffuse functions. The polarisability is the electronic part alone, from the dipole in small static fields."}, "checks_against_measurements": ["On 13 measured peak cross sections of main-group molecules (etchants, CO2 and halides of Si, Ga, Ge and Sn), BEB on Hartree–Fock's levels is off by a mean of 1.54 Å² (20.6%), and it misses the limits that were set beforehand (20% in values, 50% in their differences, and 85% of those with the right sign). Its mean signed error is -9.8%, and its largest is 3.71 Å². Its differences between related molecules are 38% off, and 10 of the 11 that are clearly not zero have the right sign. On those 13, BEB on G₀W₀'s levels is off by 22.7%, and misses the limits too. On 7 more (alcohols, oxides of nitrogen and C2H2), which are too few to judge, the two are off by 12.5% and 20.6%, or 16.1% and 19.5% with a rough value for SiMe4.", "The rates, and the cross sections away from the peak, aren't checked.", "On 240 measured photoelectron bands up to 20 eV, of 50 small closed-shell molecules with no metal (matched in order), G₀W₀ is off by a mean of 0.24 eV (1.6%) and at most 1.0 eV, which passes the limit of 3% that was set beforehand. On 58 measured first bands of closed shells, many with heavy atoms, G₀W₀ is off by a mean of 0.15 eV (1.3%) and at most 0.5 eV, which passes the limit of 3% that was set beforehand. Radicals' aren't checked.", "On 16 measured polarisabilities (of hydrides, halides, three metallocenes and OsO4), ωB97M-V is off by a mean of 0.31 Å³ (3.6%), which passes the limit of 6% that was set beforehand, as do its trends. Its mean signed error is -2.2%, and its largest is 0.93 Å³. Its differences between related molecules are 11% off, and 23 of the 23 that are clearly not zero have the right sign."], "doubts": ["Some of these results are doubtful; see the notes after them."], "vertical_ionisation_energy_eV": {"ωB97M-V": 12.63, "PBE0-D3(BJ)": 12.22, "r²SCAN-D4": 11.57, "B2GP-PLYP-D3(BJ)": 12.67}, "Hartree–Fock_orbitals_[binding_eV,kinetic_eV,electrons]": [[14.9, 75.4, 2, "moved to the ionisation energy"], [16.6, 78.3, 2], [17.5, 81.5, 2], [17.9, 82.6, 2], [18.8, 94.2, 12], [19.2, 91.0, 6], [19.9, 88.5, 6], [20.3, 86.0, 10], [20.8, 83.1, 6], [21.9, 80.9, 2], [22.4, 78.6, 2], [23.1, 74.2, 6], [23.8, 72.4, 8], [24.4, 67.3, 4], [25.7, 77.7, 2], [26.6, 77.4, 2], [28.3, 67.7, 2], [30.1, 63.3, 2], [31.3, 63.8, 2], [45.6, 105.1, 14], [47.2, 95.6, 6], [48.3, 89.6, 4], [313.6, 436.4, 10], [717.8, 1013.4, 24]], "BEB_cross_section_Å²": {"15 eV": 0.105, "20 eV": 0.621, "30 eV": 4.99, "50 eV": 11.4, "70 eV": 14.7, "100 eV": 16.5, "200 eV": 16.0, "500 eV": 11.0, "1000 eV": 7.13}, "its_peak": {"eV": 130, "Å²": 16.9}, "BEB_rate_coefficient_for_Maxwellian_electrons_m³_per_s": {"kT = 2 eV": {"value": 1.8e-17, "with_the_methods'_highest_and_lowest_ionisation_energies": [1.8e-17, 3e-17]}, "kT = 3 eV": {"value": 3.2e-16, "with_the_methods'_highest_and_lowest_ionisation_energies": [3.2e-16, 4.1e-16]}, "kT = 5 eV": {"value": 4.7e-15, "with_the_methods'_highest_and_lowest_ionisation_energies": [4.7e-15, 5.1e-15]}, "kT = 10 eV": {"value": 4.9e-14, "with_the_methods'_highest_and_lowest_ionisation_energies": [4.9e-14, 5.1e-14]}}, "on_G₀W₀'s_levels": {"G₀W₀_levels_[binding_eV,kinetic_eV,electrons,make-up]": [[13.2, 82.2, 2, "60% F 2p, 34% C 2p"], [14.7, 82.8, 2, "73% F 2p"], [15.5, 85.8, 2, "81% F 2p"], [16.1, 94.5, 8, "96% F 2p"], [16.4, 95.3, 6, "99% F 2p"], [16.8, 91.8, 6, "98% F 2p"], [17.2, 89.1, 4, "98% F 2p"], [17.5, 87.5, 6, "98% F 2p"], [17.9, 85.0, 8, "97% F 2p"], [18.2, 81.9, 4, "94% F 2p"], [19.8, 83.5, 2, "82% F 2p"], [20.3, 81.0, 2, "78% F 2p"], [20.7, 74.5, 6, "71% F 2p, 21% C 2p"], [21.5, 73.5, 8, "68% F 2p"], [21.9, 67.7, 4, "60% F 2p, 29% C 2p"], [23.1, 81.0, 2, "65% F 2p"], [23.8, 80.3, 2, "57% F 2p"], [25.1, 68.0, 2, "34% F 2p, 29% C 2p"], [26.6, 64.7, 2, "30% C 2p, 27% C 2s"], [27.4, 67.0, 2, "35% C 2s, 23% C 2p"], [39.3, 105.4, 14, "81% F 2s"], [40.7, 87.6, 4, "67% F 2s, 24% C 2s", "DFT's"], [40.9, 94.4, 6, "71% F 2s"], [286.8, 435.8, 10, "99% C 1s", "DFT's"], [675.7, 1012.8, 24, "100% F 1s", "DFT's"]], "BEB_cross_section_Å²": {"15 eV": 0.0756, "20 eV": 1.74, "30 eV": 7.64, "50 eV": 15.0, "70 eV": 18.5, "100 eV": 20.3, "200 eV": 19.1, "500 eV": 12.9, "1000 eV": 8.29}, "its_peak": {"eV": 120, "Å²": 20.5}, "BEB_rate_coefficient_for_Maxwellian_electrons_m³_per_s": {"kT = 2 eV": 3.2e-17, "kT = 3 eV": 6e-16, "kT = 5 eV": 8e-15, "kT = 10 eV": 7.3e-14}, "agreement": "Its first level, at 13.19 eV, is 4% above ωB97M-V's vertical ionisation energy. Its peak is 21% above that on Hartree–Fock's levels, and its rate at kT = 3 eV is 86% above theirs."}, "in_ωB97M-V": {"dipole_moment_D": 0.09, "mean_polarisability_Å³": 10.8}, "atoms_in_ωB97X-D3(BJ)_Å": "F 0.000 0.000 0.000; C 0.390 -0.578 -1.136; F 1.579 -1.152 -0.938; F 0.515 0.356 -2.084; C -0.630 -1.675 -1.583; F -0.864 -2.472 -0.521; F -0.054 -2.397 -2.562; C -1.987 -1.102 -2.113; F -1.791 -0.634 -3.362; F -2.372 -0.080 -1.323; C -3.134 -2.166 -2.139; F -2.650 -3.337 -2.599; F -3.593 -2.337 -0.885; C -4.349 -1.769 -3.040; F -5.349 -2.622 -2.809; F -4.758 -0.531 -2.749; F -4.024 -1.832 -4.331", "notes_on_the_results": {"doubts": ["ωB97M-V probably spreads the hole over the fluorines too widely. For 112 smaller fluorides where r²SCAN is similarly low, its vertical ionisation energy was a median 0.31 eV (2%) below CCSD(T)'s, and mostly 0.1 to 0.5 eV."]}, "run_times": ["ωB97X-D3(BJ) relaxations of a neutral species, with its vibrations, and its single points in four functionals and with spin–orbit coupling, and its ions at that structure, its Hartree–Fock orbitals and its dipole in small fields, in PySCF (17 atoms): 2,047 s on 16 vCPUs (AMD EPYC).", "ωB97X-D3(BJ) single points of a neutral and its cation, with the neutral's Hartree–Fock orbitals and G0W0 levels, in PySCF (17 atoms): 335 s on 16 vCPUs (AMD EPYC)."]}